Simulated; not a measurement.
{"formula": "TaCrZn", "space_group": "R-3m", "property": "band gap", "method": {"name": "HSE06, without phonons or spin–orbit coupling", "program": "dft", "known_error": "In our tests HSE06 closed several narrow gaps, of up to 0.3 eV, and an optical one of 0.75 eV. A zero can also be false where the real crystal has a lower symmetry."}, "notes": ["The remaining notes are on the crystal's structure and ground state.", "r²SCAN puts the magnetic metals Cr, Fe and Co too low in energy beside many of their compounds, so one that has been made can seem unstable, most of all where that element is among its competing phases.", "r²SCAN can give a metal moments that are too large, or that the real one lacks, and can choose the wrong order.", "r²SCAN's large moments on Cr made several metals' volumes over 5% too large in our tests."], "caution": "Some of these results are doubtful; see the notes after them.", "structure": {"cell": {"a": 4.96, "c": 36.427}, "sites": [["Ta", "6c", 0, 0, 0.233], ["Ta", "6c", 0, 0, 0.3209], ["Ta", "6c", 0, 0, 0.4603], ["Cr", "3a", 0, 0, 0], ["Cr", "6c", 0, 0, 0.116], ["Cr", "9d", 0.5, 0, 0.5], ["Zn", "18h", 0.1639, 0.8361, 0.6093]], "relaxed_in": "r²SCAN", "starting_structure": "a calculated one from the Alexandria database"}, "values": {"band_gap_eV": 0.0}, "ground_state": {"method": "r²SCAN", "program": "dft", "energy_above_hull_meV_per_atom": 96, "band_gap_eV": 0.0, "band_gap_with_spin_orbit_eV": 0.0, "magnetic_order": "ferrimagnetic"}, "notes_on_the_results": {"notes": ["Neither spin has a gap at the Fermi level in HSE06.", "HSE06's result is from a start with a U on the d or f orbitals (but none in the result), which ends 3 meV per atom below the usual start, with no atom moved.", "The moments change markedly in HSE06: one on Cr is 2.28 μB, against 0.63 μB in r²SCAN.", "In a metal a hybrid usually overstates the moments of d electrons, so the larger moment needn't be the right one."]}, "run_times": {"this_property": ["HSE06 single point with band energies, 2 runs (18 atoms, 100 k-points, bands at 9 k-points, spin-polarised): 6.4 to 6.8 min each on 16 vCPUs (Intel Xeon).", "HSE06 single point (18 atoms, 100 k-points, spin-polarised): 5.1 min on 16 vCPUs (Intel Xeon).", "Together these used 4.9 vCPU-hours."]}}